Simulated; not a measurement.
{"material": "Pm-3m FeRh(111) on P6₃/mmc Zr(0001)", "family": "joints between two conductors", "design": {"substrate": "Zr", "film": "FeRh", "fit": 1}, "method": "One abrupt interface between two stoichiometric slabs in vacuum, at 0 K, with the film strained to the substrate. Indices are on the axes of each space group's standard setting. Each crystal was relaxed beforehand in r²SCAN+rVV10 in VASP. The learned potential PET-MAD ranked its faces and endings, and with D3 chose the arrangement, and but for magnetic metals and some other magnets set the film's thinning and inner displacements and each slab's far face, which DFT holds as they are. r²SCAN+rVV10 in our DFT code (PAW, 480 eV, dipole correction) relaxed up to 6 Å on each side of the interface, and the same atoms of each slab alone, for up to three pairs of endings. The values are those of the pair with the highest work of separation less the cost of its two cuts, which is the potential's less what the bare slabs gain in DFT.", "check_against_measurements": {"summary": "The works were compared with published values for 30 pairs. The 6 pairs of solid elements, whose values rest on estimated surface energies, were 0.27 J/m² off (root mean square), but the 24 of a metal on a carbide, nitride or boride, mostly measured as liquid drops and then raised by 28% (the median by which the solid metals' calculated surface energies exceed their liquids' measured surface tensions), were 1.3 J/m² too high on average, and their differences hardly beat predicting none (1.15 against 1.26 J/m²). The work functions of 41 faces, nearly all of elements, were 0.31 eV off, and 0.11 eV too low on average. Works between other compounds, and the distance, are unchecked. About a fifth of the library was added after this comparison: most of its magnets, ordered alloys and semimetals, every crystal of over 24 atoms, and those with Pr, Nd or a noble gas.", "properties": {"work of separation": {"bar": "missed, with an error in a change of 1.18 J/m², against a bar of 0.45 and 1.44 for predicting no change", "least_change_taken_as_resolved": "1.45 J/m²"}, "contact potential": {"bar": "missed, with an error in a change of 0.41 eV, against a bar of 0.30 and 0.82 for predicting no change", "least_change_taken_as_resolved": "0.45 eV"}}}, "warnings": ["r²SCAN often makes a magnetic metal's moments too large, as it may FeRh's.", "Nothing tests how far the two crystals would react in time, or whether this interface could be grown. Other faces, endings or oxygen contents can give very different values."], "substrate": {"formula": "Zr", "space_group": "P6_3/mmc", "lattice_lengths_A": [3.236, 3.236, 5.14], "face": "(0001)", "cells_in_the_ending": 1, "outer_planes_before_relaxing": "Zr, Zr at 2.6 Å", "bare_work_function_eV": 4.39}, "film": {"formula": "FeRh", "space_group": "Pm-3m", "lattice_lengths_A": [2.984, 2.984, 2.984], "face": "(111)", "cells_in_the_ending": 1, "outer_planes_before_relaxing": "Rh, Fe at 0.9 Å, Rh at 1.7 Å, Fe at 2.6 Å", "on_the_relaxed_bare_face": "each element's outermost atom lies at a depth of 0.0 Å for Rh and 0.7 Å for Fe", "note": "The lattice lengths are the unstrained crystal's, and the bare levels the strained film's.", "bare_work_function_eV": 4.64}, "fit": "4 cells of FeRh(111) on 7 of Zr(0001), with [1-10] along [5-4-10], in 63.5 Å² and 91 atoms; the film is strained by +1.4% and +1.4% in the plane and −1.6% along its normal", "values": {"work_of_separation_J_per_m2": 4.78, "shortest_distance_across_A": 2.36, "contact_potential_eV": 0.26}, "standard_errors": {}, "definitions": {"work_of_separation_J_per_m2": "The energy to part the interface into two relaxed slabs, with the film still strained.", "shortest_distance_across_A": "The shortest distance between an atom of the substrate and one of the film.", "contact_potential_eV": "The film's work function less the substrate's, on the bare faces that join."}, "search": ["the learned potential PET-MAD, with D3's dispersion, relaxed 32 placings of 2 pairs of endings, and has a work of separation of 4.80 J/m² for this one", "Zr ends, before relaxing and in one cell of its face, in Zr, Zr at 2.6 Å", "FeRh ends, before relaxing and in one cell of its face, in Rh, Fe at 0.9 Å, Rh at 1.7 Å, Fe at 2.6 Å", "the potential has no spin, and was given V in place of Fe", "in the search, magnetic FeRh kept its bulk's structure throughout"], "other_endings": ["in the same DFT with FeRh ending in Fe, Rh at 0.9 Å, Fe at 1.7 Å, Rh at 2.6 Å, which ranks 0.92 J/m² behind: contact potential −0.35 eV and work of separation 3.79 J/m², with a bare work function of 4.03 eV for FeRh and Fe–Zr nearest across (its joined cell's furthest atom, of Zr, moved 0.73 Å)"], "bonding": "shortest distance across 2.36 Å (Rh–Zr, the film's atom first); contacts within 1.17 times their covalent radii and 0.7 Å of both atoms' shortest: Rh–Zr 25.2 per nm² at 2.36–3.10 Å, Fe–Zr 9.4 per nm² at 2.74–2.92 Å", "magnetism": ["bulk FeRh is ferromagnetic, with 3.4 µB on Fe and 1.1 µB on Rh and 4.4 µB for each formula unit, which came lowest from 4 collinear starts in VASP's r²SCAN before it was relaxed, by 55 meV for each magnetic atom; longer and non-collinear orders weren't tried, and the real crystal's may differ", "in our DFT code's spheres, which differ from VASP's, its magnetic atoms nearest the interface have 3.2 µB on Fe, against 3.5 µB on Fe at the bare face; inside the slab they have 3.4 µB on Fe", "with spins started as in the bulk, the joined cell has 110.8 µB, and its parts 125.3"], "moments_of_the_structures_atoms_bohr_magnetons": [-0.46, 0.06, -0.02, -0.03, -0.12, -0.46, 0.07, -0.02, -0.01, -0.12, -0.46, 0.06, -0.02, -0.03, -0.12, -0.46, 0.07, -0.03, -0.01, -0.19, -0.47, 0.06, -0.01, -0.0, -0.02, -0.45, 0.07, -0.03, -0.02, -0.19, -0.45, 0.06, -0.03, -0.03, -0.2, 3.5, 1.0, 3.43, 1.07, 3.46, 1.09, 3.43, 1.1, 3.45, 1.08, 3.38, 0.97, 3.21, 0.36, 3.51, 1.0, 3.43, 1.07, 3.46, 1.09, 3.43, 1.1, 3.45, 1.1, 3.38, 0.98, 3.23, 0.36, 3.51, 1.0, 3.43, 1.07, 3.46, 1.09, 3.43, 1.11, 3.45, 1.1, 3.43, 0.95, 3.24, 0.45, 3.51, 1.0, 3.43, 1.07, 3.46, 1.09, 3.43, 1.1, 3.45, 1.1, 3.38, 0.97, 3.23, 0.37], "structure": {"cell_A": [[-1.618, 8.408, 0.0], [-6.473, -5.605, 0.0], [0.0, 0.0, 38.4]], "symbols": "Zr Zr Zr Zr Zr Zr Zr Zr Zr Zr Zr Zr Zr Zr Zr Zr Zr Zr Zr Zr Zr Zr Zr Zr Zr Zr Zr Zr Zr Zr Zr Zr Zr Zr Zr Fe Rh Fe Rh Fe Rh Fe Rh Fe Rh Fe Rh Fe Rh Fe Rh Fe Rh Fe Rh Fe Rh Fe Rh Fe Rh Fe Rh Fe Rh Fe Rh Fe Rh Fe Rh Fe Rh Fe Rh Fe Rh Fe Rh Fe Rh Fe Rh Fe Rh Fe Rh Fe Rh Fe Rh", "substrate_atoms": 35, "positions_from_the_learned_potential_A": [[-3.25, -1.87, 7.67], [-4.85, -0.94, 10.1], [-3.24, -1.87, 12.71], [-4.87, -0.94, 15.41], [-3.69, -1.9, 18.22], [-4.87, 0.93, 7.67], [-6.47, 1.87, 10.1], [-4.85, 0.93, 12.71], [-6.41, 1.74, 15.16], [-4.65, 1.32, 18.21], [-1.63, 0.93, 7.67], [-3.24, 1.87, 10.1], [-1.62, 0.93, 12.71], [-3.23, 1.88, 15.41], [-1.37, 0.56, 18.24], [-3.25, 3.74, 7.67], [-4.85, 4.67, 10.1], [-3.24, 3.74, 12.71], [-4.78, 4.77, 15.16], [-3.31, 4.11, 17.78], [-6.48, 3.74, 7.67], [-6.47, -3.74, 10.1], [-6.47, 3.74, 12.71], [-6.6, -3.74, 15.16], [-6.47, 3.72, 17.27], [-6.48, -1.87, 7.67], [-1.62, 4.67, 10.1], [-6.47, -1.87, 12.71], [-1.61, 4.66, 15.21], [-6.76, -2.12, 17.77], [-1.63, 6.54, 7.67], [-1.62, -0.94, 10.1], [-1.62, 6.54, 12.71], [-1.61, -0.94, 15.42], [-1.27, 6.41, 17.78], [-3.25, 0.0, 30.73], [-3.25, 6.54, 29.88], [-4.87, 1.87, 29.03], [-3.25, 0.0, 28.18], [-3.25, 6.54, 27.33], [-4.87, 1.87, 26.49], [-3.25, 0.0, 25.64], [-3.25, 6.54, 24.79], [-4.87, 1.87, 23.94], [-3.25, 0.0, 23.1], [-3.25, 6.54, 22.25], [-4.87, 1.87, 21.4], [-3.25, 0.0, 20.55], [-3.25, 6.54, 19.7], [-4.06, 4.21, 30.73], [-2.44, 2.34, 29.88], [-4.06, -2.33, 29.03], [-4.06, 4.21, 28.18], [-2.44, 2.34, 27.33], [-4.06, -2.33, 26.49], [-4.06, 4.21, 25.64], [-2.44, 2.34, 24.79], [-4.06, -2.33, 23.94], [-4.06, 4.21, 23.1], [-2.44, 2.34, 22.25], [-4.06, -2.33, 21.4], [-4.06, 4.21, 20.55], [-2.44, 2.34, 19.7], [-6.48, -2.8, 30.73], [-6.48, 3.74, 29.88], [-1.63, 4.67, 29.03], [-6.48, -2.8, 28.18], [-6.48, 3.74, 27.33], [-1.63, 4.67, 26.49], [-6.48, -2.8, 25.64], [-6.48, 3.74, 24.79], [-1.63, 4.67, 23.94], [-6.48, -2.8, 23.1], [-6.48, 3.74, 22.25], [-1.63, 4.67, 21.4], [-6.48, -2.8, 20.55], [-6.48, 3.74, 19.7], [-7.29, 1.4, 30.73], [-5.68, -0.46, 29.88], [-0.82, 0.47, 29.03], [-7.29, 1.4, 28.18], [-5.68, -0.46, 27.33], [-0.82, 0.47, 26.49], [-7.29, 1.4, 25.64], [-5.68, -0.46, 24.79], [-0.82, 0.47, 23.94], [-7.29, 1.4, 23.1], [-5.68, -0.46, 22.25], [-0.82, 0.47, 21.4], [-7.29, 1.4, 20.55], [-5.68, -0.46, 19.7]], "relaxed_positions_A": [[-3.25, -1.87, 7.67], [-4.85, -0.94, 10.1], [-3.24, -1.87, 12.71], [-4.86, -0.92, 15.39], [-3.67, -1.91, 18.24], [-4.87, 0.93, 7.67], [-6.47, 1.87, 10.1], [-4.85, 0.93, 12.71], [-6.42, 1.75, 15.17], [-4.69, 1.31, 18.24], [-1.63, 0.93, 7.67], [-3.24, 1.87, 10.1], [-1.62, 0.93, 12.71], [-3.24, 1.89, 15.39], [-1.36, 0.59, 18.27], [-3.25, 3.74, 7.67], [-4.85, 4.67, 10.1], [-3.24, 3.74, 12.71], [-4.77, 4.79, 15.17], [-3.31, 4.11, 17.8], [-6.48, 3.74, 7.67], [-6.47, -3.74, 10.1], [-6.47, 3.74, 12.71], [-6.6, -3.72, 15.16], [-6.47, 3.73, 17.31], [-6.48, -1.87, 7.67], [-1.62, 4.67, 10.1], [-6.47, -1.87, 12.71], [-1.63, 4.67, 15.18], [-6.77, -2.12, 17.77], [-1.63, 6.54, 7.67], [-1.62, -0.94, 10.1], [-1.62, 6.54, 12.71], [-1.62, -0.93, 15.39], [-1.27, 6.41, 17.78], [-3.26, 0.0, 30.61], [-3.26, 6.54, 29.76], [-4.87, 1.87, 28.91], [-3.26, 0.0, 28.06], [-3.26, 6.54, 27.22], [-4.87, 1.87, 26.37], [-3.26, 0.0, 25.52], [-3.26, 6.54, 24.68], [-4.87, 1.86, 23.79], [-3.26, 0.0, 22.96], [-3.26, 6.53, 22.14], [-4.87, 1.88, 21.25], [-3.26, -0.0, 20.42], [-3.2, 6.54, 19.67], [-4.07, 4.21, 30.61], [-2.45, 2.34, 29.76], [-4.07, -2.33, 28.91], [-4.07, 4.21, 28.06], [-2.45, 2.34, 27.22], [-4.07, -2.33, 26.37], [-4.07, 4.21, 25.52], [-2.45, 2.34, 24.68], [-4.07, -2.33, 23.79], [-4.07, 4.21, 22.98], [-2.45, 2.34, 22.14], [-4.08, -2.33, 21.25], [-4.11, 4.23, 20.41], [-2.49, 2.39, 19.67], [-6.49, -2.8, 30.61], [-6.49, 3.74, 29.76], [-1.64, 4.67, 28.91], [-6.49, -2.8, 28.06], [-6.49, 3.74, 27.22], [-1.64, 4.67, 26.37], [-6.49, -2.8, 25.52], [-6.49, 3.74, 24.68], [-1.64, 4.67, 23.76], [-6.5, -2.81, 22.97], [-6.49, 3.74, 22.17], [-1.64, 4.67, 21.21], [-6.49, -2.84, 20.4], [-6.5, 3.73, 19.68], [-7.3, 1.4, 30.61], [-5.68, -0.47, 29.76], [-0.83, 0.47, 28.91], [-7.3, 1.4, 28.06], [-5.68, -0.47, 27.22], [-0.83, 0.47, 26.37], [-7.3, 1.4, 25.52], [-5.68, -0.47, 24.68], [-0.84, 0.47, 23.8], [-7.3, 1.41, 22.97], [-5.7, -0.46, 22.14], [-0.83, 0.46, 21.25], [-7.27, 1.42, 20.41], [-5.72, -0.52, 19.67]], "largest_force_eV_per_A": 0.074}, "notes_on_the_results": {"warnings": ["Real FeRh is ferromagnetic only above about 370 K, and an antiferromagnet below that (Barton et al., Sci. Rep. 7, 44397)."]}, "run_times": ["structure search with the learned potential PET-MAD and D3 (91 atoms): 149 s on 16 vCPUs (AMD EPYC).", "r²SCAN+rVV10 relaxation of a slab in our DFT code, 5 runs (35 to 91 atoms): 36 to 3,737 s each on 16 vCPUs (Intel Xeon).", "r²SCAN+rVV10 single point of a slab in our DFT code, 2 runs (91 atoms): 1,229 to 1,619 s each on 60 vCPUs (Intel Xeon).", "r²SCAN+rVV10 single point of a slab in our DFT code, 3 runs (35 to 56 atoms): 53 to 272 s each on 16 vCPUs (Intel Xeon)."]}